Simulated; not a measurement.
{"formula": "Na3La2UTe6", "space_group": "C2/m", "property": "relaxed structure and formation energy", "method": {"name": "r²SCAN+rVV10", "program": "dft", "known_error": "On compounds of Pa to Cm in our tests, with or without rVV10, it missed over 50 measured formation enthalpies by 0.07 to 0.08 eV per atom and 147 volumes by 2.2% on average. Its competing phases and elements may have used any of our builds. Put on one zero, their energies agreed within 0.13 meV per atom in nine of ten, but about one magnetic run in fifty ended in another state."}, "notes": ["A learned potential took the relaxation's first steps, and DFT finished it. No distortion of lower symmetry was looked for, except any that an order of spins or orbitals brings, so the crystal may be unstable against one.", "The values with spin–orbit coupling rest on a further run, with no atom moved and the spins started along c. All the others leave it out. With Pa to Cm we haven't tested the coupling's effect on the formation energy against measurement, and it can differ much between functionals and between programs.", "The hull is built from a list of measured and predicted phases of these elements, in the same method. Most of those were relaxed by a learned potential and then loosely by DFT, which in a few left the potential's cell as it was.", "In our tests the cohesive energies of Th to Cm missed by up to 1 eV per atom.", "A label such as Na1 counts that element's sites, in the structure's order.", "The formation energy is relative to bcc Na, double hcp La, α-U and trigonal Te.", "Our list of phases has no other structure of this formula, so none was compared.", "A partly filled 5f shell has several states in r²SCAN, and a calculation can end in one that is up to 0.1 eV per atom above the lowest, with another gap and another ranking of the magnetic orders.", "The moments on uranium are the spins alone, without the orbital moment, which opposes the spin and is usually as large or larger. The real moments on uranium, and their order, may be quite different, or they may vanish.", "Uranium has no stable isotope, so this crystal is radioactive.", "Its gap is called direct or indirect in the zone of the magnetic cell, which is twice as large as the crystal's primitive cell and folds its bands.", "With moments on an open 5f shell, the gap in r²SCAN+rVV10 was typically one to two thirds of HSE06's in our tests, both without spin–orbit coupling, which may narrow them.", "With spin–orbit coupling a gap in r²SCAN+rVV10 is usually too narrow, so it needn't be nearer the real one than the gap without.", "r²SCAN+rVV10 can choose the wrong magnetic order, or give one to a crystal that really has none."], "caution": "Some of these results are doubtful; see the notes after them.", "values": {"formation_energy_eV_per_atom": -1.481, "energy_above_hull_meV_per_atom": 1, "cohesive_energy_eV_per_atom": 4.22, "band_gap_eV": 0.57, "gap_is_direct": false, "least_direct_gap_eV": 0.58, "density_g_per_cm3": 5.54, "volume_Å3_per_atom": 33.76, "magnetic_order": "antiferromagnetic", "kind_of_order_is_decided_in_this_method": true, "net_moment_μB_per_formula_unit": 0.0, "formation_energy_with_spin_orbit_eV_per_atom": -1.466, "band_gap_with_spin_orbit_eV": 0.41, "dimensions_of_bonding": 3, "is_polar": false, "nearest_neighbours_Å": {"U–Te": 3.18, "La–Te": 3.22, "Na–Te": 3.24}, "neighbours": {"Na1 and Na2": "6 Te at 3.24 to 3.28 Å [NaTe₆ octahedron]", "La": "6 Te (5 at 3.22 and 1 at 3.23 Å) [LaTe₆ octahedron]", "U": "6 Te (2 at 3.18 and 4 at 3.19 Å) [UTe₆ octahedron]", "Te1": "1 U at 3.18 Å, 2 La at 3.22 Å and 3 Na (2 at 3.24 and 1 at 3.27 Å)", "Te2": "3 La (2 at 3.22 and 1 at 3.23 Å) and 3 Na (2 at 3.24 and 1 at 3.25 Å)", "Te3": "2 U at 3.19 Å, 1 La at 3.22 Å and 3 Na (1 at 3.25 and 2 at 3.28 Å)"}, "lowest_mixture_of_other_formulas": [{"formula": "NaLaTe2", "space_group": "R-3m", "share_of_atoms": 0.667, "formation_energy_eV_per_atom": -1.645, "structure_is_by_analogy": true}, {"formula": "NaUTe2", "space_group": "R-3m", "share_of_atoms": 0.333, "formation_energy_eV_per_atom": -1.156, "structure_is_from": "Alexandria"}], "energy_above_that_mixture_meV_per_atom": 1}, "structure": {"cell": {"a": 19.87, "b": 4.589, "c": 9.106, "beta": 102.61}, "sites": [["Na", "2a", 0, 0, 0], ["Na", "4i", 0.3326, 0, 0.667], ["La", "4i", 0.3339, 0, 0.1679], ["U", "2c", 0, 0, 0.5], ["Te", "4i", 0.1642, 0, 0.583], ["Te", "4i", 0.1675, 0, 0.0814], ["Te", "4i", 0.5, 0, 0.2567]], "relaxed_in": "r²SCAN+rVV10", "before_relaxation": {"source": "a calculated one from the Alexandria database", "space_group": "C2/m", "cell": {"a": 20.069, "b": 4.579, "c": 9.224, "beta": 103.58}, "sites": [["Na", "2a", 0, 0, 0], ["Na", "4i", 0.3318, 0, 0.6668], ["La", "4i", 0.3344, 0, 0.1684], ["U", "2c", 0, 0, 0.5], ["Te", "4i", 0.1619, 0, 0.5834], ["Te", "4i", 0.1681, 0, 0.0801], ["Te", "4i", 0.4999, 0, 0.263]]}}, "notes_on_the_results": {"notes": ["Through its 6 Te, Na1 shares edges with 6 Na, 4 La and 2 U, and corners with 2 La and 4 U. Through its 6 Te, Na2 shares edges with 6 Na, 4 La and 2 U, and corners with 5 La and 1 U. Through its 6 Te, La shares edges with 6 Na, 4 La and 2 U, and corners with 6 Na. Through its 6 Te, U shares edges with 6 Na, 4 La and 2 U, and corners with 6 Na.", "Spin–orbit coupling changes the gap by at most a third, and on average narrows the direct gaps by under a third of the least one, so the bands are taken not to be inverted by it. Its band edges weren't searched for again with spin–orbit coupling, so its gap with that may be too wide."]}, "run_times": {"relaxation_and_ground_state": ["The learned potential PET-OMat, first guess at the structure, which DFT may not use (12 atoms): 8 s on 4 vCPUs (AMD EPYC).", "r²SCAN+rVV10 single point (12 atoms, 24 k-points, spin-polarised): 4.0 min on 4 vCPUs (Intel Xeon).", "r²SCAN+rVV10 single point, 8 runs (spin-polarised): from 32 s (12 atoms, 36 k-points, light settings) to 8.6 min (12 atoms, 96 k-points) on 16 vCPUs (Intel Xeon), summing to 17 min.", "r²SCAN+rVV10 single point (24 atoms, 60 k-points, spin-polarised): 38 min on 32 vCPUs (Intel Xeon).", "r²SCAN+rVV10 relaxation (12 atoms, 60 k-points, spin-polarised, 6 steps): 8.3 min on 16 vCPUs (Intel Xeon).", "r²SCAN+rVV10 single point (12 atoms, 36 k-points, light settings): 19 s on 4 vCPUs (Intel Xeon).", "r²SCAN+rVV10 single point, 3 runs (24 atoms, spin-polarised): from 19 s (18 k-points, light settings) to 4.6 min (48 k-points) on 16 vCPUs (Intel Xeon), summing to 5.3 min.", "r²SCAN+rVV10 single point with band energies, 4 runs (24 atoms, spin-polarised): from 72 s (18 k-points, bands at 12 k-points) to 8.6 min (48 k-points, bands at 124 k-points) on 16 vCPUs (Intel Xeon), summing to 16 min.", "r²SCAN+rVV10+SOC single point with band energies (24 atoms, 18 k-points, bands at 12 k-points): 8.7 min on 16 vCPUs (Intel Xeon).", "Together these used 35 vCPU-hours."]}}